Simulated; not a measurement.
{"formula": "Ca3SiO", "space_group": "Imma", "property": "point defect", "of": {"defect": "interstitial H"}, "method": {"name": "r²SCAN supercell at one k-point, searched from several starting structures in PBEsol, corrected for its size, and set against HSE06's band edges", "program": "VASP 6.6.1, with our DFT code for the band edges and the permittivity, and pydefect 0.10.1 for the correction", "known_error": "Hydrogen's levels were 0.07 eV from measured ones on average in eight semiconductors; formation energies were 0.5 eV off for Schottky and Frenkel pairs, nearly all in halides, and a like calculation of neutral oxygen vacancies was 0.8 eV off."}, "notes": ["H₂ and O₂ are taken as no richer than at 1000 K and 1 bar, and all else is at 0 K. Steam and hydrogen's other gaseous compounds are counted only as solids at 0 K, so in a crystal that hydrogen reduces easily the true formation energy is higher.", "The remaining notes are on the crystal's structure and ground state.", "A measured crystal that otherwise matches it is reported with a distortion to a lower symmetry, which the calculated one lacks."], "caution": "Some of these results are doubtful; see the notes after them.", "values": {"host_band_gap_eV": 0.59, "stable_charges": [1, -1], "further_charges_may_be_stable": true, "transition_levels": [{"charges": "+1/-1", "above_valence_band_eV": 0.56, "below_conduction_band_eV": 0.03}], "formation_energy_with_fermi_level_at_valence_band_top_eV": {"+1": 0.75, "-1": 1.87}, "formation_energy_with_fermi_level_in_mid_gap_eV": 1.04, "growth_for_these_energies": {"favours_the_defect": "most", "chemical_potentials_from_elements_at_0_K_eV": {"H": -0.74}, "in_equilibrium_with": ["solid CaO from the Materials Project", "solid CaH₂ from the Materials Project", "solid CaSi from the Materials Project"]}}, "structure": {"cell": {"a": 6.636, "b": 9.387, "c": 6.659}, "sites": [["Ca", "4e", 0, 0.25, 0.0361], ["Ca", "8g", 0.25, 0.5184, 0.25], ["Si", "4e", 0, 0.25, 0.501], ["O", "4a", 0, 0, 0]], "relaxed_in": "r²SCAN", "starting_structure": "a calculated one from the Materials Project"}, "ground_state": {"method": "r²SCAN", "program": "our DFT code", "energy_above_hull_meV_per_atom": 0, "magnetic_order": "none"}, "notes_on_the_results": {"notes": ["Charges from +1 to −1 were calculated, in a supercell of 60 atoms whose images lie 11.5 Å apart. There, at one mean-value k-point, away from Γ, VASP relaxed twelve defect structures with PBEsol, and then, with r²SCAN, the best at each charge that the defect held. A relaxation stops, often at its first step in the second functional, once it is predicted to gain under 4 meV more in the first or 8 meV in the second, and that gain is counted. One that runs out of steps may have up to 50 meV left. The size correction (after Kumagai and Oba) uses a static permittivity of 28 to 32 by axis, from our DFT code's perturbation theory with r²SCAN. That functional gives this crystal a direct gap of only 0.30 eV, so the permittivity is a rough one, from a coarse k-mesh that avoids the points of high symmetry.", "Aligned by the mean electrostatic potential, HSE06's valence-band top lies 0.17 eV below r²SCAN's, and its conduction-band bottom 0.11 eV above r²SCAN's, whose gap is 0.30 eV with the supercell's settings. Unless it is said below, a deep level stays put while those edges move, so its depth changes by that edge's shift.", "The level (+1/−1) takes more than one electron at once, but there the charge 0 lies 0.03 eV higher by a hydrogen-like estimate, so near that a negative U isn't shown.", "At a charge of +1, it has 1 Si at 1.59 Å. At a charge of −1, it has 4 Ca at 2.26 Å and 2 Si at 2.62 Å.", "From H₂ gas at 1000 K and 1 bar, whatever else that would form, H⁺ costs 0.72 eV with the Fermi level at the valence-band top.", "The level (+1/−1) lies so near the conduction-band bottom that the charge −1 may not be stable. Only its likeliest places were calculated, so a lower one may have been missed. Only the nearest neighbours are listed, so longer bonds may be left out.", "The remaining notes are on the crystal's structure and ground state.", "In r²SCAN, a gap as narrow as this crystal's is often half the real one, or less."]}, "run_times": {"this_property": ["Our DFT code, r²SCAN single point (10 atoms, 48 k-points): 4 s on 4 vCPUs (AMD EPYC).", "Our DFT code, HSE06 single point (10 atoms, 4×4×4 k-mesh): 19 s on 16 vCPUs (AMD EPYC).", "Our DFT code, r²SCAN single point with band energies (10 atoms, 108 k-points, bands at 4 k-points): 10 s on 4 vCPUs (AMD EPYC).", "Our DFT code, r²SCAN DFPT permittivity and Born charges with their ground state (10 atoms, 48 k-points): 64 s on 16 vCPUs (AMD EPYC).", "Our DFT code, r²SCAN DFPT Γ-point phonons with their ground state (10 atoms, 48 k-points): 5.3 min on 16 vCPUs (AMD EPYC).", "pydefect, finite-size charge corrections, 12 runs: 1 to 3 s each on 4 vCPUs (AMD EPYC), summing to 19 s.", "Its runs, timed or not, include those on the perfect crystal, and any on an element, but not those behind its hull of competing phases."]}}